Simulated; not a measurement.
{"series": "regular sites of one stack as traps, in a stack of amorphous HfO₂ on amorphous InGaZn₄O₇", "what_changes": "its site", "about": "These values are gathered from the members' own records, and the series may have further members that aren't given here. A pair of members is compared in the methods that have both. The methods disagree on it if two put it in opposite orders, each by more than any stated margin, and it's otherwise too close to tell if one is within that margin. Signs are counted likewise. A percentage is null where the mean size is within the margin. Agreement between methods doesn't show that they're right.", "quantities": [{"quantity": "the level +1/0, in eV over the valence edge of amorphous InGaZn₄O₇", "methods_and_checks": ["Plane-wave PAW DFT, with waves that fade out about a cutoff of 510 eV and end at 561, the one k-point (¼, ¼, ¼) and 0.01 eV of Gaussian smearing. The meta-GGA r²SCAN and the screened hybrid HSE06 each relaxed all the atoms, at a fixed lattice. Each cell is a periodic stack of 200 to 350 atoms or so, and a charge's images are corrected for in a model of layered dielectrics. Each charge has the lowest form that a search found near that site with the charge kept at the defect. Where a level lies outside the stack's gap, one of its charges is only metastable, and may lie several eV over a form that gives its carrier to the bands. A layer's band edges are calculated apart, in the same functional on a k-mesh, and lined up by the potential at its inner atoms. They are the bulk material's, and lack a thin layer's confinement, though a monolayer's are those of the lone sheet. A crystal's have r²SCAN's shift from spin–orbit coupling, which nothing else has, and a glass's lie in the tails of its bands. Against 10 measured levels of dangling bonds at Si and SiC under SiO₂, HSE06 was 0.58 eV off on average (28% of the gap). That failed our check, as it did no better between like cases than predicting no change. On Si its +1/0 levels were on average 0.31 eV too low (28%), and its 0/−1 levels 0.13 eV too high (12%). On SiC those of a C adatom over a second-layer C, which may not be the measured centre, were 2.01 eV too high (62%). Against 46 measured levels of main-group defects in bulk crystals, placed in the middle of such stacks' channels, HSE06 gave a value for 43, and was 0.13 eV off on average (7% of the gap). That missed our marks, but beat predicting no change between like cases. Against 24 measured levels of transition metals placed likewise, HSE06 was 0.18 eV off on average (13% of the gap). That passed our check. Against 9 measured levels in insulators, which are less surely assigned, HSE06 gave a value for 7, and was 0.54 eV off on average (8% of the insulator's calculated gap), mostly too low. That missed our marks, but beat predicting no change between like cases. Against 36 measured valence offsets at insulators, HSE06 was 0.73 eV off on average (36% of their size), mostly too low. That missed our marks, but beat predicting no change between like cases. HSE06's isotropic hyperfine couplings were a median of 22% from 9 measured ones. That missed our marks, but beat predicting no change between like cases."], "members": [{"member": "a regular O atom, as a place where a carrier may trap itself, 2.3 Å into the amorphous InGaZn₄O₇ from interface 2, amorphous InGaZn₄O₇ over amorphous HfO₂ (at O126, which was bonded to one Ga, one In and one Zn)", "note": "r²SCAN has charge +1 lowest in part or all of the gap, and no HSE06 run of it stayed at the defect. So the other functionals' lowest held charges may not be the stable ones.", "r²SCAN": 0.2}, {"member": "a regular O atom, as a place where a carrier may trap itself, 3.6 Å into the amorphous HfO₂ from interface 2, amorphous InGaZn₄O₇ over amorphous HfO₂ (at O94, which was bonded to three Hf)", "note": "A cell of twice the area moves HSE06's energy of charge +2 by -0.22 eV, so the values aren't converged to better than that.", "HSE06": 1.01, "HISS": 1.52, "TASK": 0.08, "r²SCAN": 0.18}, {"member": "a regular O atom, as a place where a carrier may trap itself, 3.7 Å into the amorphous HfO₂ from interface 1, amorphous InGaZn₄O₇ under amorphous HfO₂ (at O213, which was bonded to two Hf)", "note": "In HSE06 these two charges are never the lowest together.", "HSE06": 1.1, "HISS": 1.63, "TASK": 0.09, "r²SCAN": 0.31}], "agreement": {"margin": 0.05, "HSE06 against r²SCAN": {"on_each_member's_sign": {"agree": 2, "disagree": 0}, "on_each_pair's_order": {"agree": 1, "disagree": 0}, "mean_difference": 0.81, "mean_absolute_difference_as_percent_of_the_mean_size": 330.6, "mean_absolute_difference_in_changes_between_members_as_percent_of_their_mean_size": 30.8}, "HISS against r²SCAN": {"on_each_member's_sign": {"agree": 2, "disagree": 0}, "on_each_pair's_order": {"agree": 1, "disagree": 0}, "mean_difference": 1.33, "mean_absolute_difference_as_percent_of_the_mean_size": 542.9, "mean_absolute_difference_in_changes_between_members_as_percent_of_their_mean_size": 15.4}, "TASK against r²SCAN": {"on_each_member's_sign": {"agree": 2, "disagree": 0}, "on_each_pair's_order": {"agree": 0, "disagree": 0, "too_close_to_tell": 1}, "mean_difference": -0.16, "mean_absolute_difference_as_percent_of_the_mean_size": 65.3, "mean_absolute_difference_in_changes_between_members_as_percent_of_their_mean_size": 92.3}}}, {"quantity": "the level +2/+1, in eV over the valence edge of amorphous InGaZn₄O₇", "methods_and_checks": ["Plane-wave PAW DFT, with waves that fade out about a cutoff of 510 eV and end at 561, the one k-point (¼, ¼, ¼) and 0.01 eV of Gaussian smearing. The meta-GGA r²SCAN and the screened hybrid HSE06 each relaxed all the atoms, at a fixed lattice. Each cell is a periodic stack of 200 to 350 atoms or so, and a charge's images are corrected for in a model of layered dielectrics. Each charge has the lowest form that a search found near that site with the charge kept at the defect. Where a level lies outside the stack's gap, one of its charges is only metastable, and may lie several eV over a form that gives its carrier to the bands. A layer's band edges are calculated apart, in the same functional on a k-mesh, and lined up by the potential at its inner atoms. They are the bulk material's, and lack a thin layer's confinement, though a monolayer's are those of the lone sheet. A crystal's have r²SCAN's shift from spin–orbit coupling, which nothing else has, and a glass's lie in the tails of its bands. Against 10 measured levels of dangling bonds at Si and SiC under SiO₂, HSE06 was 0.58 eV off on average (28% of the gap). That failed our check, as it did no better between like cases than predicting no change. On Si its +1/0 levels were on average 0.31 eV too low (28%), and its 0/−1 levels 0.13 eV too high (12%). On SiC those of a C adatom over a second-layer C, which may not be the measured centre, were 2.01 eV too high (62%). Against 46 measured levels of main-group defects in bulk crystals, placed in the middle of such stacks' channels, HSE06 gave a value for 43, and was 0.13 eV off on average (7% of the gap). That missed our marks, but beat predicting no change between like cases. Against 24 measured levels of transition metals placed likewise, HSE06 was 0.18 eV off on average (13% of the gap). That passed our check. Against 9 measured levels in insulators, which are less surely assigned, HSE06 gave a value for 7, and was 0.54 eV off on average (8% of the insulator's calculated gap), mostly too low. That missed our marks, but beat predicting no change between like cases. Against 36 measured valence offsets at insulators, HSE06 was 0.73 eV off on average (36% of their size), mostly too low. That missed our marks, but beat predicting no change between like cases. HSE06's isotropic hyperfine couplings were a median of 22% from 9 measured ones. That missed our marks, but beat predicting no change between like cases."], "members": [{"member": "a regular O atom, as a place where a carrier may trap itself, 3.6 Å into the amorphous HfO₂ from interface 2, amorphous InGaZn₄O₇ over amorphous HfO₂ (at O94, which was bonded to three Hf)", "note": "A cell of twice the area moves HSE06's energy of charge +2 by -0.22 eV, so the values aren't converged to better than that.", "HSE06": 0.95, "HISS": 1.33, "TASK": -0.19}, {"member": "a regular O atom, as a place where a carrier may trap itself, 3.7 Å into the amorphous HfO₂ from interface 1, amorphous InGaZn₄O₇ under amorphous HfO₂ (at O213, which was bonded to two Hf)", "note": "In HSE06 these two charges are never the lowest together.", "HSE06": 1.17, "HISS": 1.64, "TASK": 0.03}], "agreement": {"margin": 0.05, "HISS against HSE06": {"on_each_member's_sign": {"agree": 2, "disagree": 0}, "on_each_pair's_order": {"agree": 1, "disagree": 0}, "mean_difference": 0.425, "mean_absolute_difference_as_percent_of_the_mean_size": 40.1, "mean_absolute_difference_in_changes_between_members_as_percent_of_their_mean_size": 40.9}, "TASK against HSE06": {"on_each_member's_sign": {"agree": 0, "disagree": 1, "too_close_to_tell": 1}, "on_each_pair's_order": {"agree": 1, "disagree": 0}, "mean_difference": -1.14, "mean_absolute_difference_as_percent_of_the_mean_size": 107.5, "mean_absolute_difference_in_changes_between_members_as_percent_of_their_mean_size": 0.0}}}, {"quantity": "the formation energy of charge +2, in eV, with atoms exchanged with their elements and the Fermi level at the valence edge of amorphous InGaZn₄O₇", "methods_and_checks": ["Plane-wave PAW DFT, with waves that fade out about a cutoff of 510 eV and end at 561, the one k-point (¼, ¼, ¼) and 0.01 eV of Gaussian smearing. The meta-GGA r²SCAN and the screened hybrid HSE06 each relaxed all the atoms, at a fixed lattice. Each cell is a periodic stack of 200 to 350 atoms or so, and a charge's images are corrected for in a model of layered dielectrics. Each charge has the lowest form that a search found near that site with the charge kept at the defect. Where a level lies outside the stack's gap, one of its charges is only metastable, and may lie several eV over a form that gives its carrier to the bands. A layer's band edges are calculated apart, in the same functional on a k-mesh, and lined up by the potential at its inner atoms. They are the bulk material's, and lack a thin layer's confinement, though a monolayer's are those of the lone sheet. A crystal's have r²SCAN's shift from spin–orbit coupling, which nothing else has, and a glass's lie in the tails of its bands. Against 10 measured levels of dangling bonds at Si and SiC under SiO₂, HSE06 was 0.58 eV off on average (28% of the gap). That failed our check, as it did no better between like cases than predicting no change. On Si its +1/0 levels were on average 0.31 eV too low (28%), and its 0/−1 levels 0.13 eV too high (12%). On SiC those of a C adatom over a second-layer C, which may not be the measured centre, were 2.01 eV too high (62%). Against 46 measured levels of main-group defects in bulk crystals, placed in the middle of such stacks' channels, HSE06 gave a value for 43, and was 0.13 eV off on average (7% of the gap). That missed our marks, but beat predicting no change between like cases. Against 24 measured levels of transition metals placed likewise, HSE06 was 0.18 eV off on average (13% of the gap). That passed our check. Against 9 measured levels in insulators, which are less surely assigned, HSE06 gave a value for 7, and was 0.54 eV off on average (8% of the insulator's calculated gap), mostly too low. That missed our marks, but beat predicting no change between like cases. Against 36 measured valence offsets at insulators, HSE06 was 0.73 eV off on average (36% of their size), mostly too low. That missed our marks, but beat predicting no change between like cases. HSE06's isotropic hyperfine couplings were a median of 22% from 9 measured ones. That missed our marks, but beat predicting no change between like cases."], "members": [{"member": "a regular O atom, as a place where a carrier may trap itself, 3.6 Å into the amorphous HfO₂ from interface 2, amorphous InGaZn₄O₇ over amorphous HfO₂ (at O94, which was bonded to three Hf)", "note": "A cell of twice the area moves HSE06's energy of charge +2 by -0.22 eV, so the values aren't converged to better than that.", "HSE06": -1.96, "HISS": -2.84}, {"member": "a regular O atom, as a place where a carrier may trap itself, 3.7 Å into the amorphous HfO₂ from interface 1, amorphous InGaZn₄O₇ under amorphous HfO₂ (at O213, which was bonded to two Hf)", "HSE06": -2.28, "HISS": -3.27}], "agreement": {"margin": 0.05, "HISS against HSE06": {"on_each_member's_sign": {"agree": 2, "disagree": 0}, "on_each_pair's_order": {"agree": 1, "disagree": 0}, "mean_difference": -0.935, "mean_absolute_difference_as_percent_of_the_mean_size": 44.1, "mean_absolute_difference_in_changes_between_members_as_percent_of_their_mean_size": 34.4}}}, {"quantity": "the formation energy of charge +1, in eV, with atoms exchanged with their elements and the Fermi level at the valence edge of amorphous InGaZn₄O₇", "methods_and_checks": ["Plane-wave PAW DFT, with waves that fade out about a cutoff of 510 eV and end at 561, the one k-point (¼, ¼, ¼) and 0.01 eV of Gaussian smearing. The meta-GGA r²SCAN and the screened hybrid HSE06 each relaxed all the atoms, at a fixed lattice. Each cell is a periodic stack of 200 to 350 atoms or so, and a charge's images are corrected for in a model of layered dielectrics. Each charge has the lowest form that a search found near that site with the charge kept at the defect. Where a level lies outside the stack's gap, one of its charges is only metastable, and may lie several eV over a form that gives its carrier to the bands. A layer's band edges are calculated apart, in the same functional on a k-mesh, and lined up by the potential at its inner atoms. They are the bulk material's, and lack a thin layer's confinement, though a monolayer's are those of the lone sheet. A crystal's have r²SCAN's shift from spin–orbit coupling, which nothing else has, and a glass's lie in the tails of its bands. Against 10 measured levels of dangling bonds at Si and SiC under SiO₂, HSE06 was 0.58 eV off on average (28% of the gap). That failed our check, as it did no better between like cases than predicting no change. On Si its +1/0 levels were on average 0.31 eV too low (28%), and its 0/−1 levels 0.13 eV too high (12%). On SiC those of a C adatom over a second-layer C, which may not be the measured centre, were 2.01 eV too high (62%). Against 46 measured levels of main-group defects in bulk crystals, placed in the middle of such stacks' channels, HSE06 gave a value for 43, and was 0.13 eV off on average (7% of the gap). That missed our marks, but beat predicting no change between like cases. Against 24 measured levels of transition metals placed likewise, HSE06 was 0.18 eV off on average (13% of the gap). That passed our check. Against 9 measured levels in insulators, which are less surely assigned, HSE06 gave a value for 7, and was 0.54 eV off on average (8% of the insulator's calculated gap), mostly too low. That missed our marks, but beat predicting no change between like cases. Against 36 measured valence offsets at insulators, HSE06 was 0.73 eV off on average (36% of their size), mostly too low. That missed our marks, but beat predicting no change between like cases. HSE06's isotropic hyperfine couplings were a median of 22% from 9 measured ones. That missed our marks, but beat predicting no change between like cases."], "members": [{"member": "a regular O atom, as a place where a carrier may trap itself, 3.6 Å into the amorphous HfO₂ from interface 2, amorphous InGaZn₄O₇ over amorphous HfO₂ (at O94, which was bonded to three Hf)", "note": "A cell of twice the area moves HSE06's energy of charge +2 by -0.22 eV, so the values aren't converged to better than that.", "HSE06": -1.01, "HISS": -1.51, "r²SCAN": -0.18}, {"member": "a regular O atom, as a place where a carrier may trap itself, 3.7 Å into the amorphous HfO₂ from interface 1, amorphous InGaZn₄O₇ under amorphous HfO₂ (at O213, which was bonded to two Hf)", "HSE06": -1.1, "HISS": -1.63, "r²SCAN": -0.31}], "agreement": {"margin": 0.05, "all methods": {"on_each_member's_sign": {"agree": 2, "disagree": 0}, "on_each_pair's_order": {"agree": 1, "disagree": 0}}, "HISS against HSE06": {"on_each_member's_sign": {"agree": 2, "disagree": 0}, "on_each_pair's_order": {"agree": 1, "disagree": 0}, "mean_difference": -0.515, "mean_absolute_difference_as_percent_of_the_mean_size": 48.8, "mean_absolute_difference_in_changes_between_members_as_percent_of_their_mean_size": 33.3}, "r²SCAN against HSE06": {"on_each_member's_sign": {"agree": 2, "disagree": 0}, "on_each_pair's_order": {"agree": 1, "disagree": 0}, "mean_difference": 0.81, "mean_absolute_difference_as_percent_of_the_mean_size": 76.8, "mean_absolute_difference_in_changes_between_members_as_percent_of_their_mean_size": 44.4}}}]}